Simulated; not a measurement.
{"property": "how strain changes a hop's barrier", "host": "crystalline InGaZnO4 with Ga and Zn ordered", "formula": "InGaZnO4", "defect": "an interstitial Pt", "symbol": "Pt_i", "method": "Plane-wave PAW DFT, in a supercell of 168 sites with one k-point away from Γ, Gaussian smearing of 0.01 eV and no symmetry, at 0 K and without vibrations, dispersion or spin–orbit coupling. The starts are the lowest form and the highest saddle of the lowest path for long-range travel that a search with elastic bands had found in r²SCAN, without strain and with an older build. r²SCAN relaxed the atoms to 0.005 eV/Å without strain, and to 0.01 at each strain of the series. The saddle, to twice those forces, came from a minimum-mode search that tested its curvature and order once but not its ends, and was mostly followed by relaxations across that mode and our own Newton steps along it. HSE06 and PBEsol each moved the atoms again, without strain. Each method has its own lattice and elastic constants, and its cutoff's middle is 570 eV in r²SCAN, 510 eV in HSE06 and 510 eV in PBEsol. Each relaxed cell was searched for lower electronic states. A strained one starts from the unstrained structure and magnetic order, so another form may come lower under strain. Dipoles come from the stress less the perfect supercell's, averaged over the defect's own symmetry. Charged formation energies have Kumagai and Oba's correction, with r²SCAN's static permittivity and its slope in the strain. Their dipoles take the band edge's own slope, in place of the program's estimated offset. A barrier is a plain difference of energies.", "known_error": "This kind missed its check against measurements. The main methods missed five measured migration volumes, all small, by 93% of their mean size on average. Only one was in a host with a gap, germanium, where r²SCAN has the right sign but over twice the size. No saddle's anisotropy was checked. A migration volume can depend on the supercell's size, mostly in oxides and Ge. In r²SCAN a larger supercell changed 13 of 77 migration volumes by over 10% and 0.5 Å³, with a median of 19% among those. Ten of them were among the 32 in oxides, and two among the five in Ge.", "definitions": "Strain and stress are positive in tension. The conventional cell's a lies along x and its b in the plane of x and y, and tensors are listed as xx, yy, zz, yz, xz and xy. The elastic dipole is minus the formation energy's slope in the strain, with the atoms' chemical potentials fixed. The relaxation volume is that energy's slope in the pressure, where 1 Å³ is 6.24 meV/GPa. It's the crystal's change of volume at a fixed number of sites. An atom's listed neighbours are only its nearest, and may leave out bonds that are over about a tenth longer. A charged defect's values depend on where its electrons go, and have the Fermi level tied to the valence band's top unless they name the conduction band. Where a strain splits either edge, dipoles and slopes take its mean. The barrier is the saddle's energy over the lowest form's, which needn't lie beside it, and leaves out the defect's formation. The migration dipole is the saddle's less the mean over the lowest form's orientations, and a positive migration volume means that pressure raises the barrier. Under biaxial strain the crystal is a film on the named plane with a free face, and under uniaxial stress a bar along the named direction with free sides, both by linear elasticity.", "notes": ["Another saddle on the path lay within 0.15 eV of this one, and could become the highest under strain.", "This charge needn't be the stable one at a given Fermi level.", "Without strain, one such path runs only along one line, or any equivalent one, and the search found none as low that spreads further."], "host_crystal": {"space_group": "P2/m", "a_b_c_Å": {"r²SCAN": [5.758, 3.296, 8.828], "HSE06": [5.751, 3.292, 8.862], "PBEsol": [5.761, 3.3, 8.824]}, "β_in_r²SCAN_degrees": 103.1, "volume_per_atom_Å3": {"r²SCAN": 11.65, "HSE06": 11.67, "PBEsol": 11.67}, "bulk_modulus_GPa": {"r²SCAN": 176, "HSE06": 171, "PBEsol": 168}, "elastic_constants_in_r²SCAN_GPa": {"C11": 273, "C12": 148, "C13": 137, "C15": 7, "C22": 276, "C23": 134, "C25": -10, "C33": 220, "C35": 2, "C44": 71, "C46": -10, "C55": 70, "C66": 61}, "band_gap_eV": {"r²SCAN": 1.79, "HSE06": 3.03, "PBEsol": 1.14}, "gap_under_pressure_meV_per_GPa": {"r²SCAN": 19.7, "HSE06": 23.1, "PBEsol": 20.7}}, "lowest_form": {"charge": 2, "net_spin_μB": 0, "structure_in_r²SCAN": {"point_group_within_0.1_Å": "1", "in_words": "One Pt lies between the sites, with 4 O at 2.00 to 2.10 Å, 1 In at 2.48 Å, 1 Zn at 2.73 Å, 1 Ga at 2.77 Å and 2 In at 2.87 to 2.89 Å. One In has 5 O at 2.05 to 2.32 Å and 1 Pt at 2.48 Å, and lies 0.96 Å from a site of In, which in the perfect crystal has 6 neighbours at a mean 2.19 Å. The host's other largest moves are O by 0.42 Å, O by 0.41 Å, O by 0.40 Å and O by 0.36 Å.", "nearest_atoms_Å": ["In 0.39 0.63 -1.00", "Pt -0.39 -0.63 1.00", "O 1.29 -1.71 0.98", "O -2.17 0.27 1.09", "O -0.06 0.15 2.82", "O -0.98 2.13 -1.29", "O 2.38 0.22 -1.36", "O -0.78 -1.36 -0.93", "O 0.28 0.28 -3.12", "O 1.14 1.93 0.69", "Zn 1.18 -1.56 3.03", "Ga -1.98 0.25 3.08", "In -2.86 -1.47 -0.20", "In 0.17 -3.21 -0.18"]}, "Bader_charges_and_volumes_in_r²SCAN": "Pt +0.75 e and 15.4 Å³; In +1.83 e and 12.0 Å³; the perfect host's Ga +1.97 e and 8.1 Å³; the perfect host's In +1.96 e and 11.7 Å³; the perfect host's O -1.32 e and 13.0 Å³; the perfect host's Zn +1.34 e and 9.9 Å³", "elastic_dipole_eV": {"r²SCAN": [25.9, 20.5, 32.6, -3.3, -2.3, 0.3], "HSE06": [25.2, 19.2, 31.3, -3.5, -1.5, 0.1], "PBEsol": [24.2, 19.5, 31.2, -3.2, -2.2, 0.4]}, "relaxation_volume_Å3": {"r²SCAN": 25.2, "HSE06": 25.3, "PBEsol": 24.8}, "relaxation_volume_with_the_Fermi_level_at_the_conduction_band_Å3": {"r²SCAN": 31.6, "HSE06": 32.7, "PBEsol": 31.5}}, "saddle": {"charge": 2, "net_spin_μB": 0, "structure_in_r²SCAN": {"point_group_within_0.1_Å": "1", "in_words": "One Pt lies between the sites, with 3 O at 1.91 to 2.06 Å, 1 Zn at 2.50 Å, 1 In at 2.57 Å and 1 Ga at 2.77 Å. One In has 4 O at 2.07 to 2.15 Å and 1 Pt at 2.57 Å, and lies 0.90 Å from a site of In, which in the perfect crystal has 6 neighbours at a mean 2.19 Å. One O lies between the sites, with 1 Ga at 1.87 Å, 1 Pt at 1.91 Å and 1 Zn at 1.99 Å. A site of O, which in the perfect crystal has 4 neighbours at a mean 1.99 Å, is empty, with 2 Ga at 2.23 to 2.30 Å and 2 Zn at 2.27 to 2.29 Å from its middle. The host's other largest moves are Ga by 0.44 Å, Zn by 0.34 Å, Zn by 0.33 Å and O by 0.33 Å.", "nearest_atoms_Å": ["In -0.28 -0.17 2.70", "Pt -0.09 -0.41 0.15", "O 0.46 0.75 -1.27", "Ga 2.13 -0.08 -1.49", "Zn -1.24 1.79 -1.27", "O -1.23 -1.93 0.84", "O 1.95 -0.29 0.50", "O 0.84 1.57 2.84", "O -2.34 -0.16 3.00", "O 0.85 -1.93 2.90", "O -0.31 -0.17 4.85", "Zn -1.25 -2.11 -1.28", "Ga -0.07 -0.09 -3.87"]}, "Bader_charges_and_volumes_in_r²SCAN": "Pt +0.64 e and 17.7 Å³; In +1.81 e and 12.2 Å³; O -1.10 e and 11.0 Å³", "elastic_dipole_eV": {"r²SCAN": [28.8, 18.3, 36.6, -4.0, -4.7, -2.1], "HSE06": [27.8, 17.4, 35.4, -4.1, -4.1, -1.9], "PBEsol": [26.9, 17.3, 34.9, -3.5, -4.2, -1.7]}, "relaxation_volume_Å3": {"r²SCAN": 27.1, "HSE06": 27.5, "PBEsol": 26.5}, "relaxation_volume_with_the_Fermi_level_at_the_conduction_band_Å3": {"r²SCAN": 33.5, "HSE06": 34.9, "PBEsol": 33.2}}, "hop": {"largest_moves_between_its_ends": "O by (-0.6, -1.3, 0.0) Å and Pt by (0.5, -0.9, 0.4) Å", "barrier_eV": {"r²SCAN": 2.2, "HSE06": 2.48, "PBEsol": 2.05}, "migration_dipole_eV": {"r²SCAN": [2.9, -2.3, 4.0, -4.0, -2.4, -2.1], "HSE06": [2.6, -1.7, 4.1, -4.1, -2.5, -1.9], "PBEsol": [2.7, -2.2, 3.7, -3.5, -2.0, -1.7]}, "migration_volume_Å3": {"r²SCAN": 1.9, "HSE06": 2.2, "PBEsol": 1.7}, "slopes_of_the_barrier": {"meV_per_%_of_biaxial_strain": {"(0 0 1)": {"r²SCAN": 45, "HSE06": 46, "PBEsol": 42}}, "meV_per_%_of_strain_under_uniaxial_stress": {"[1 0 0]": {"r²SCAN": -24, "HSE06": -17, "PBEsol": -22}}}, "classical_rates_with_an_assumed_prefactor_of_1e13_per_s": {"at_400_°C": {"log10_of_hops_per_s": {"r²SCAN": -3.5, "HSE06": -5.5, "PBEsol": -2.4}, "factor_at_1_GPa_of_pressure": {"r²SCAN": 0.82, "HSE06": 0.79, "PBEsol": 0.83}, "range_of_the_methods_in_decades": 3.2}}}, "agreement_of_the_methods": "Each of the defect's volumes and slopes has 3 methods. Of the 7 that aren't close to zero, they agree on every sign, and their range is a median 5% of the largest size.", "series_in_r²SCAN": {"hydrostatic_pressure": {"volume_change_%": [-1.5, 0.0, 1.5], "pressure_GPa": [2.74, 0.0, -2.53], "lowest_form": {"mean_distance_from_Pt_to_its_4_nearest_O_Å": [2.025, 2.028, 2.031]}, "saddle": {"mean_distance_from_Pt_to_its_3_nearest_O_Å": [1.996, 2.001, 2.005]}, "barrier_eV": [2.234, 2.203, 2.173]}, "biaxial_strain_on_(0 0 1)": {"strain_%": [-2.0, -1.0, 0.0, 1.0, 2.0], "stress_GPa": [-5.51, -2.65, 0.0, 2.46, 4.73], "volume_change_per_unit_strain": 0.77, "lowest_form": {"mean_distance_from_Pt_to_its_4_nearest_O_Å": [2.028, 2.028, 2.028, 2.028, 2.027]}, "saddle": {"mean_distance_from_Pt_to_its_3_nearest_O_Å": [1.986, 1.993, 2.001, 2.009, 2.019]}, "barrier_eV": [2.125, 2.163, 2.203, 2.253, 2.315]}, "uniaxial_stress_along_[1 0 0]": {"strain_%": [-1.0, 0.0, 1.0], "stress_GPa": [-1.65, 0.0, 1.64], "volume_change_per_unit_strain": 0.25, "lowest_form": {"mean_distance_from_Pt_to_its_4_nearest_O_Å": [2.028, 2.028, 2.028]}, "saddle": {"mean_distance_from_Pt_to_its_3_nearest_O_Å": [2.0, 2.001, 2.001]}, "barrier_eV": [2.228, 2.203, 2.181]}}, "run_times": ["r²SCAN relaxation and search for lower states of the perfect supercell, in the DFT code (168 atoms): 88 s on 16 vCPUs (AMD EPYC).", "r²SCAN relaxation and search for lower states, in the DFT code (169 atoms): 127 s on 16 vCPUs (AMD EPYC).", "r²SCAN relaxations and searches for lower states under strain of the perfect supercell, in the DFT code, 3 runs (168 atoms): 141 to 273 s each on 16 vCPUs (AMD EPYC).", "r²SCAN relaxations and searches for lower states under strain, in the DFT code (169 atoms): 1,067 s on 16 vCPUs (AMD EPYC).", "r²SCAN saddle search and search for lower states, in the DFT code (169 atoms): 651 s on 16 vCPUs (AMD EPYC).", "r²SCAN saddle searches and searches for lower states under strain, in the DFT code (169 atoms): 2,198 s on 16 vCPUs (AMD EPYC).", "HSE06 relaxation and search for lower states of the perfect supercell, in the DFT code (168 atoms): 39 s on one H100.", "HSE06 relaxation and search for lower states, in the DFT code (169 atoms): 38 s on one H200.", "HSE06 saddle search and search for lower states, in the DFT code (169 atoms): 73 s on one H100.", "PBEsol relaxation and search for lower states of the perfect supercell, in the DFT code (168 atoms): 95 s on 8 vCPUs (AMD EPYC).", "PBEsol relaxation and search for lower states, in the DFT code (169 atoms): 143 s on 8 vCPUs (AMD EPYC).", "PBEsol saddle search and search for lower states, in the DFT code (169 atoms): 238 s on 8 vCPUs (AMD EPYC)."]}